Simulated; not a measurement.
{"formula": "ZnSe", "space_group": "F-43m", "property": "relaxed structure and ground state", "method": {"name": "LAK", "program": "VASP 6.6.1", "in_general": "The crystal is relaxed with density functional theory in VASP, a plane-wave PAW code, using LAK, a meta-GGA functional, with spin. DFT starts from a learned potential's guess (PET-MAD or PET-OMat) where that lies near the starting structure, and from the starting structure too where the guess goes far. A few collinear magnetic orders are tried wherever a moment survives, and the relaxation keeps the starting symmetry unless such an order lowers it. All this is at 0 K, for perfectly ordered crystals, without zero-point energy, spin–orbit coupling, a Hubbard U or long-range dispersion forces. VASP gives the energies, forces and stresses, and our own optimiser moves the atoms and the cell, with the stress corrected for the finite cutoff."}, "values": {"volume_Å3_per_atom": 23.75, "density_g_per_cm3": 5.05, "formation_energy_eV_per_atom": -0.911, "band_gap_eV": 2.11, "least_direct_gap_eV": 2.11, "magnetic_order": "none"}, "structure": {"cell": {"a": 5.749}, "sites": [["Zn", "4a", 0, 0, 0], ["Se", "4c", 0.25, 0.25, 0.25]], "relaxed_in": "LAK", "starting_structure": "a measured one from the Crystallography Open Database", "before_relaxation": {"space_group": "F-43m", "cell": {"a": 5.668}, "sites": [["Zn", "4a", 0, 0, 0], ["Se", "4c", 0.25, 0.25, 0.25]]}}, "measured": ["Measured at an unlisted temperature: a = 5.668 Å (Wyckoff, Crystal Structures, volume 1, 1963; COD 9008857). The relaxed volume is 4.3% larger."], "notes_on_the_results": {"notes": ["Relaxed ZnSe: space group F-43m, 2 atoms in the primitive cell, 23.75 Å³ per atom, 5.05 g/cm³", "Neighbours: Zn has 4 Se at 2.49 Å [ZnSe₄ tetrahedron]. Se has 4 Zn at 2.49 Å.", "Formation energy: −0.911 eV per atom, from hcp Zn (space group P6_3/mmc) and trigonal Se (space group P3_121).", "Magnetism: no moments survive from a start with parallel spins.", "Band gap (LAK): 2.11 eV, direct, at Γ."]}, "run_times": {"this_calculation": ["VASP, LAK single point, 2 runs (2 atoms): 19 s (5×5×5 k-mesh, spin-polarised, light settings) and 24 s (432 k-points) on 4 vCPUs (AMD EPYC).", "The learned potential PET-OMat, finite-difference Hessian to precondition DFT's relaxation (2 atoms): 11 s on 4 vCPUs (AMD EPYC).", "VASP, LAK relaxation (2 atoms, 5×5×5 k-mesh, 3 steps): 54 s on 4 vCPUs (AMD EPYC).", "VASP, LAK single point with band energies (2 atoms, 6×6×6 k-mesh, bands at 53 k-points): 61 s on 4 vCPUs (AMD EPYC).", "Together these used 11 vCPU-minutes."]}}